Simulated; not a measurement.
{"formula": "Sc3RhGa2", "space_group": "P4/mmm", "property": "optical response and colour of a metal", "method": {"name": "r²SCAN", "program": "dft", "known_error": "In our tests on 21 metals, its reflectance near 633 nm missed the measured one by 4 percentage points in the median, but by 19 to 28 in copper, TiN and AuAl₂, and in an earlier test by 38 in VN."}, "notes": ["The spectrum is that of independent particles, without local fields or spin–orbit coupling. The free electrons' damping isn't calculated, but taken as 0.1 eV. The transitions between bands are smeared by 0.1 eV, and their lifetimes, which would smooth peaks and dips, are left out.", "A reflectance is a flat surface's at normal incidence, and the colour is that of its mirror reflection in daylight. They and ε are means over polarisations. The film is free-standing and has that mean ε, and the sunlight is AM1.5G. The sphere is far smaller than the wavelength, and a value for a range is a mean over photon energy.", "The lowest plasmon is taken as the first energy at which ε₁ rises through zero with an ε₂ under 2, or under 5 if that zero is sharp. The strongest peak of energy loss can lie far higher. Over 8 eV ε₁ often grazes zero, so the plasmon can be many eV wide, and another zero could have counted. Its energy hasn't been tested against measurement."], "structure": {"cell": {"a": 3.31, "c": 9.831}, "sites": [["Sc", "1a", 0, 0, 0], ["Sc", "2g", 0, 0, 0.3436], ["Rh", "1d", 0.5, 0.5, 0.5], ["Ga", "2h", 0.5, 0.5, 0.1729]], "relaxed_in": "r²SCAN", "starting_structure": "a calculated one from the Alexandria database"}, "values": {"unscreened_plasma_energy_of_free_electrons_eV": 3.95, "least_unscreened_plasma_energy_over_polarisations_eV": 3.59, "polarisation_of_plasmon_and_onset": "across c", "lowest_plasmon_eV": 14.09, "interband_onset_eV": null, "reflectance_percent": {"450 nm": 51, "550 nm": 54, "633 nm": 58, "650 nm": 58}, "permittivity_at_633_nm": {"ε1": -1.6, "ε2": 23}, "interband_ε2": {"0.5 eV": 16, "0.75 eV": 19, "1 eV": 30, "1.25 eV": 39, "1.5 eV": 31, "2 eV": 23, "3 eV": 12, "5 eV": 8.9}, "plasmonic_quality_−ε1/ε2_at_633_nm": 0.07, "colour_CIELAB": {"L*": 79, "a*": 1, "b*": 4, "C*": 4}, "sunlight_absorbed_by_an_opaque_piece_percent": 44, "daylight_through_a_10_nm_film_percent": 23, "width_of_hyperbolic_range_eV": 0.0, "absorption_of_a_small_sphere_in_water_um2_per_um3": {"400 to 700 nm": 16, "700 to 1350 nm": 4.1}, "mean_interband_ε2_from_800_to_2500_nm": 28}, "ground_state": {"method": "r²SCAN", "program": "dft", "energy_above_hull_meV_per_atom": 27, "magnetic_order": "none"}, "notes_on_the_results": {"notes": ["The free electrons' plasma energy is 3.95 eV (4.1 across c and 3.6 along c). The plasmon is given for light polarised across c, where the crystal conducts best. That polarisation's ε₁ first rises through zero at 0.69 eV, but with an ε₂ of 25 that is too damped to count as a plasmon. The lowest zero that is sharp, or has little loss, is the plasmon at 14.09 eV.", "Up to 8 eV, the mean ε₂ of the transitions between bands has a local peak of 39 at 1.2 eV. For light polarised across c, the ε₂ of the transitions between bands is already over 1 at 0.3 eV, the lowest energy that is looked at, so no onset is given. A clear window, in which it stays under 1 just above the plasmon, is looked for only where the plasmon lies under 5 eV.", "The absorption of a small sphere of it in water has no strong, clear peak between 0.5 and 5 eV, but rises to 60 μm² per μm³ by 5 eV. The sphere's plasmon needs ε₁ near −3.5 and a small ε₂.", "From 3.60 eV to 4.34 eV, ε₁ is negative for one polarisation and positive for another, and that is the widest of several such stretches. But to count as hyperbolic it has to be larger in size than ε₂ in both, and no such range is 0.05 eV wide. Within that stretch it comes nearest at 4.08 eV, where ε is −1.3 + 12i across c and 2.3 + 13i along c."]}, "run_times": {"this_property": ["r²SCAN single point with independent-particle optics (6 atoms, 588 k-points, 53 empty bands): 23 min on 4 vCPUs (AMD EPYC)."]}}